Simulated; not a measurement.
{"formula": "CdGa2Te4", "space_group": "I-4", "property": "infrared spectrum", "method": {"name": "r²SCAN+rVV10, from the harmonic vibrations at Γ and the Born charges, with the response to a field in r²SCAN", "program": "dft", "known_error": "In our tests of r²SCAN on 200 measured infrared and Raman lines of 41 crystals, half of the frequencies were within 1.6% and nine in ten within 7%, soft ones worst, but no intensity was compared with a measurement."}, "notes": ["By symmetry, the optical modes are 3A, seen in Raman spectra alone; and 5B + 5E, seen in both Raman and infrared spectra.", "Only a few kinds of bond are examined in naming a mode's motion, so it may also stretch others.", "The lines are at their harmonic, transverse frequencies. Stability away from Γ wasn't calculated. Intensities are areas, averaged over directions and for a mole of the formula as it's written. A relative one has the largest as 100, and is null where symmetry forbids the line. Brackets give the direction of the field that is absorbed. Only the main shares of the kinetic energy are given.", "The values leave out spin–orbit coupling.", "The remaining notes are on the crystal's structure and ground state.", "The gap in r²SCAN+rVV10 is typically 20 to 30% too narrow, by our tests.", "With spin–orbit coupling a gap in r²SCAN+rVV10 is usually too narrow, so it needn't be nearer the real one than the gap without."], "caution": "Some of these results are doubtful; see the notes after them.", "structure": {"cell": {"a": 6.166, "c": 11.767}, "sites": [["Cd", "2a", 0, 0, 0], ["Ga", "2b", 0, 0, 0.5], ["Ga", "2c", 0, 0.5, 0.25], ["Te", "8g", 0.2238, 0.2481, 0.6386]], "relaxed_in": "r²SCAN+rVV10", "starting_structure": "a measured one from the Crystallography Open Database"}, "values": {"infrared_active_lines": 10, "strongest_line_cm-1": 194, "its_intensity_km_per_mol": 281, "total_intensity_km_per_mol": 1019, "highest_polar_longitudinal_frequency_cm-1": 225, "lines": [{"frequency_cm-1": 52, "symmetry": "E (⊥ c)", "relative_intensity": 4, "raman_active": true, "kinetic_energy": "Te 60%, Cd 30%"}, {"frequency_cm-1": 64, "symmetry": "B (∥ c)", "relative_intensity": 0, "raman_active": true, "kinetic_energy": "Cd 44%, Te 39%, Ga 18%"}, {"frequency_cm-1": 75, "symmetry": "E (⊥ c)", "relative_intensity": 0, "raman_active": true, "kinetic_energy": "Te 64%, Ga 30%"}, {"frequency_cm-1": 92, "symmetry": "B (∥ c)", "relative_intensity": 5, "raman_active": true, "kinetic_energy": "Te 75%, Ga 24%"}, {"frequency_cm-1": 103, "symmetry": "A", "relative_intensity": null, "raman_active": true, "kinetic_energy": "Te 100%"}, {"frequency_cm-1": 131, "symmetry": "A", "relative_intensity": null, "raman_active": true, "kinetic_energy": "Te 100%"}, {"frequency_cm-1": 141, "symmetry": "E (⊥ c)", "relative_intensity": 49, "raman_active": true, "kinetic_energy": "Cd 50%, Te 48%"}, {"frequency_cm-1": 141, "symmetry": "A", "relative_intensity": null, "raman_active": true, "kinetic_energy": "Te 100%"}, {"frequency_cm-1": 156, "symmetry": "B (∥ c)", "relative_intensity": 40, "raman_active": true, "kinetic_energy": "Te 57%, Cd 39%"}, {"frequency_cm-1": 176, "symmetry": "B (∥ c)", "relative_intensity": 48, "raman_active": true, "kinetic_energy": "Ga 63%, Te 35%", "motion": "stretches Ga–Te"}, {"frequency_cm-1": 194, "symmetry": "E (⊥ c)", "relative_intensity": 100, "raman_active": true, "kinetic_energy": "Ga 64%, Te 36%", "motion": "stretches Ga–Te"}, {"frequency_cm-1": 208, "symmetry": "E (⊥ c)", "relative_intensity": 85, "raman_active": true, "kinetic_energy": "Ga 76%, Te 24%", "motion": "stretches Ga–Te"}, {"frequency_cm-1": 217, "symmetry": "B (∥ c)", "relative_intensity": 32, "raman_active": true, "kinetic_energy": "Ga 73%, Te 27%", "motion": "stretches Ga–Te"}]}, "ground_state": {"method": "r²SCAN+rVV10", "program": "dft", "energy_above_hull_meV_per_atom": 0, "magnetic_order": "none"}, "notes_on_the_results": {"notes": ["The second strongest line, at 208 cm⁻¹, is 85% as strong as the strongest, so a small error could make them change places.", "The Born charges, as means over directions and each element's atoms, are 2.23 for Cd, 2.53 for Ga and −1.82 for Te. A line's dipole needn't follow from the mean Born charges, since their principal values run from −2.34 to −0.99 for Te."]}, "run_times": {"this_property": ["r²SCAN+rVV10 finite-difference Γ-point phonons with their ground state (7 atoms, 75 k-points): 3.2 min on 4 vCPUs (Intel Xeon Platinum 8488C).", "r²SCAN DFPT permittivity and Born charges with their ground state (7 atoms, 75 k-points, 7×7×7 k-mesh for the density and further k-points of its own for the field's response): 98 s on 4 vCPUs (AMD EPYC 9R45).", "Together these used 19 vCPU-minutes."]}}